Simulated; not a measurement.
{"formula": "ZnIn2Te4", "space_group": "P-42m", "property": "orbital make-up of the electronic states", "method": {"name": "r²SCAN+rVV10, with Löwdin's projections of the states", "program": "our DFT code", "known_error": "In our tests on 61 crystals, our DFT code and VASP agreed within 0.05 eV on a centre and 1 point on a share nine times in ten, but another choice of orbitals often changes a share by 10 to 60% of itself, and typically moves a centre by 0.1 eV, or by 0.3 for an early metal's d and 0.7 for a metal's p."}, "notes": ["Our DFT code projects the states on free atoms' orbitals, made orthogonal by Löwdin's method, and our own script averages over energy, so counts and shares are approximate.", "A shell's centre is the mean energy of the middle 80% of its filled states, over all its element's atoms, and its marks are the means around their 10% and 90% points. Its count includes its share of the bonds, so a formally empty shell has one too.", "In our tests against measurement (in arXiv:1505.05245 and arXiv:2007.11150), r²SCAN put the d states of Zn and Cd 1.6 to 3.2 eV too high.", "Energies are from the valence-band top, and states are counted down to −17 eV. A shell may have gaps between its marks, so its centre is a mean and needn't be a level. Weight in a distant band can pull a mark far out, and the centre too.", "The shares of the highest filled and the lowest empty state are means over any states that are degenerate with them. Those within 0.3 eV can differ, since a flatter band nearby can outweigh that state.", "The rest of the states lies in shells that aren't named, such as most elements' outer s, or in no orbital, as between the atoms. Most metals' empty p shells aren't projected on, so their neighbours' counts and shares take in part of that weight.", "These states are calculated without spin–orbit coupling, which would split In 5p and Te 5p.", "The remaining notes are on the crystal's structure and ground state.", "Without spin–orbit coupling, a narrow gap in r²SCAN+rVV10 of a compound of Sb, Te, Hg or Tl can be too wide as well as too narrow.", "With spin–orbit coupling a gap in r²SCAN+rVV10 is usually too narrow, so it needn't be nearer the real one than the gap without."], "structure": {"cell": {"a": 6.19, "c": 6.115}, "sites": [["Zn", "1a", 0, 0, 0], ["In", "2f", 0.5, 0, 0.5], ["Te", "4n", 0.2647, 0.2647, 0.2139]], "relaxed_in": "r²SCAN+rVV10", "starting_structure": "a calculated one from the Alexandria database"}, "values": {"filled_shells": {"Zn 3d": {"electrons_per_atom": 10.0, "centre_eV": -6.75, "lower_mark_eV": -6.8, "upper_mark_eV": -6.7}, "In 5s": {"electrons_per_atom": 1.1, "centre_eV": -5.88, "lower_mark_eV": -11.2, "upper_mark_eV": -3.5}, "In 5p": {"electrons_per_atom": 1.7, "centre_eV": null, "lower_mark_eV": null, "upper_mark_eV": -1.2}, "Te 5s": {"electrons_per_atom": 1.8, "centre_eV": -10.75, "lower_mark_eV": -11.5, "upper_mark_eV": -7.0}, "Te 5p": {"electrons_per_atom": 4.5, "centre_eV": -2.15, "lower_mark_eV": -4.9, "upper_mark_eV": -0.6}}, "shares_within_0.3_eV_of_the_valence_band_top_percent": {"Te 5p": 90, "In 5p": 5, "Te 5s": 2, "Zn 3d": 1, "the rest": 2}, "shares_within_0.3_eV_of_the_conduction_band_bottom_percent": {"Te 5p": 42, "In 5s": 41, "Te 5s": 5, "In 5p": 5, "the rest": 7}, "shares_of_the_highest_filled_state_percent": {"Te 5p": 92, "In 5p": 4, "Te 5s": 1, "Zn 3d": 1, "the rest": 2}, "shares_of_the_lowest_empty_state_percent": {"In 5s": 45, "Te 5p": 35, "Te 5s": 14, "the rest": 6}}, "ground_state": {"method": "r²SCAN+rVV10", "program": "our DFT code", "energy_above_hull_meV_per_atom": 0, "magnetic_order": "none"}, "notes_on_the_results": {"notes": ["Part of In 5p lies far down, among the s bands, which pull its lower mark down to −10.9 eV, and can pull its centre too, which comes out at −4.32 eV, so neither is given as a value."]}, "run_times": {"this_property": ["Our DFT code, r²SCAN+rVV10 single point with density of states (7 atoms, 4×4×4 k-mesh, 9×9×9 k-mesh for the density of states): 19 s on 16 vCPUs (AMD EPYC)."]}}